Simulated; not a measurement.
{"property": "hyperfine couplings of a paramagnetic defect, as ESR and ENDOR would see them", "host": "wurtzite GaN", "formula": "GaN", "defect": "Fe on a site of Ga next to Sn on a site of Ga", "symbol": "Fe_Ga–Sn_Ga", "charge": 0, "spin_S": "2", "method": "Every coupling is calculated by DFT, and not measured, in the plane-wave PAW program VASP 6.6.1 (a patched build), with the tensors as in Szász, Hornos, Marsman and Gali (Phys. Rev. B 88, 075202). Each is under its method's name: the screened hybrid HSE06; DD-PBE0, an unscreened hybrid with a share of 1/ε∞ = 0.184 of exact exchange (with ε∞ from r²SCAN in our DFT code); the meta-GGA r²SCAN; or the GGA PBEsol. With less exact exchange a trapped carrier tends to spread further. The cell has 156 sites, on r²SCAN's lattice from our DFT code, with one mean-value k-point, a cutoff of 405 eV and the PAW files Fe_pv, Ga_d_GW, N and Sn_d_GW. The starting structure and the spin came from an earlier search over sites, shapes and spins, in r²SCAN and HSE06 in our DFT code. HSE06 relaxed it at that spin, aiming at forces under 0.05 eV/Å. Each method was then made self-consistent at that one structure and spin, from HSE06's orbitals. To show the one k-point's error, which is probably smaller in the hybrids, PBEsol was also run on a 2×2×2 Monkhorst–Pack mesh. The contact term includes VASP's perturbative term for the core's polarisation at Fe and N, which VASP finds with a GGA's potential in every method. It leaves out the frozen core's polarisation at Ga and Sn. No zero-field splitting is given, since this method can't give one for spins on heavier atoms or on separate anions. The calculation is scalar-relativistic, with no spin–orbit coupling, and so has no g shift and no orbital term. It has no vibrations either. Nuclear spins, moments and abundances are from EasySpin's table, after Stone (IAEA INDC(NDS)-0658 and 0650).", "lab_check": "For transition-metal guests' own nuclei, the method missed its check against 28 measured couplings: HSE06's median error in a coupling's size was 39%, with 8 within 30%. DD-PBE0's was 39%, r²SCAN's 51% and PBEsol's 48%. Even the 16 d³ and d⁵ ions of V to Fe, which have little orbital moment, were all too small in size in HSE06, by 30 to 57%. The 5 d⁷ and d⁸ ions of Co, Ni and Cu, whose orbital term is left out, were all too large, by 15 to 216%. For nuclei other than transition-metal guests' own, the method passed its check against 73 measured couplings of 45 centres: HSE06's median error in a coupling's size was 7%, with 65 within 30%. DD-PBE0's was 7%, r²SCAN's 10% and PBEsol's 19%. HSE06's median error in 16 measured quadrupole couplings' sizes was 8%, and 58 of 71 centres had the point group of their source's model. Signs weren't checked, and many of the measured values were read from abstracts or from others' tables. Another 8 measured centres have no finished calculation.", "known_error": "In tests in HSE06 on a few centres, the largest coupling of the atom with the most spin changed by up to 7% in a cell twice as large (5 centres, in SiC, AlN, Si₃N₄ and HfO₂), by up to 3% with a higher cutoff and finer grids (9 centres), and by under 1% when relaxed further (10). In the first two of those tests, weaker couplings changed by up to 11% and 6%. All of those were at the Γ point. For five more centres in smaller cells of InGaZnO₄, In₂O₃ and ZnO, three of them at a mean-value point, the higher cutoff and finer grids changed none by over 4%. In narrower gaps the spin reaches further, and the errors are larger: for Se⁺ in Si, in PBEsol, 512 sites on a mesh changed the nearest Si's coupling by about 20%, and a weaker one by over a factor of two. Each PAW file was tested on a few small radicals or free ions, against all-electron X2C in PySCF in the same functional, with the coupling's operator by our own code. Each isotope below has VASP's error in a for the worst test with s-like spin, and for the worst with pure p or d spin, whose a comes from polarisation alone, where there was such a test. Those errors are percentages of the all-electron HSE06 value, and a positive one lies on the side away from zero. With p or d spin, much of r²SCAN's and PBEsol's difference from HSE06 in a is this error in the core's treatment, so b and the atoms' spins compare the functionals more fairly. The field gradients weren't tested in that way. Quadrupole couplings of B, Zn, Ga, Ge and In may be somewhat off. Searching 61 defects again, with three times the random moves, found a lower state at 7 of their 183 stable charges (4%).", "definitions": "Couplings are for H = S·A·I, with the state's whole spin S, and include the sign of the isotope's magnetic moment. The isotropic part a is the contact term. The axial part b is half of the dipolar principal value of largest size, so an axial tensor has a + 2b along its axis and a − b across it. At g = 2, 28.0 MHz splits a line by 1 mT. Vzz is the electric field gradient's principal value of largest size, and η is |Vxx − Vyy|/|Vzz|. In the methods other than HSE06, b and Vzz are from the principal values whose axes lie nearest to HSE06's. An atom's spin is the net spin, in electrons, of all the space that is nearer to it than to any other atom, so a vacancy's is shared among its neighbours. The parts by angular momentum are those within its PAW sphere, which misses much of a diffuse orbital and can take in some of a neighbour's. Places are in Å from the defect's middle. They and the axes are in the Cartesian frame of the primitive cell below. A small v is a vacancy.", "notes": ["Spin lies in the d shell of Fe. Except in high-spin d⁵ and octahedral d³, the missing orbital term can change its couplings by up to a factor of three, or even their sign."], "structure_in_HSE06": {"in_words": "One Fe lies on a 4-fold site of Ga, with 4 N at 2.00 to 2.10 Å. One Sn lies on a 4-fold site of Ga, with 4 N at 2.00 to 2.07 Å. Those two atoms are 3.25 Å apart.", "atoms_as_element_x_y_z_spin": ["Fe 0.82 -0.47 -1.32 3.64", "Sn -0.82 0.47 1.32 0.00", "N 2.44 0.55 -1.90 0.07", "N 0.85 -0.49 0.77 0.05", "N 0.74 -2.39 -1.90 0.07", "N -0.84 2.41 0.69 0.00", "N -2.51 -0.48 0.69 0.00", "N -0.85 0.49 3.39 0.00", "N -0.92 0.53 -1.87 0.05"]}, "spin_on_all_atoms_by_element": {"HSE06": {"Fe": 3.64, "Ga": 0.07, "N": 0.29, "Sn": 0.0}, "DD-PBE0": {"Fe": 3.6, "Ga": 0.08, "N": 0.33, "Sn": 0.0}, "r²SCAN": {"Fe": 3.55, "Ga": 0.08, "N": 0.38, "Sn": 0.0}, "PBEsol": {"Fe": 3.42, "Ga": 0.11, "N": 0.47, "Sn": 0.0}, "PBEsol on the mesh": {"Fe": 3.43, "Ga": 0.11, "N": 0.47, "Sn": 0.0}}, "isotopes": {"⁵⁷Fe": {"I": "1/2", "γ/2π_MHz/T": 1.379, "natural_abundance_percent": 2.119, "tests_on_radicals": {"with pure d spin": {"all_electron_a_in_HSE06_MHz": -40.0, "VASP's_error_percent": {"HSE06": -3, "r²SCAN": 23, "PBEsol": 2}}}}, "¹¹⁹Sn": {"I": "1/2", "γ/2π_MHz/T": -15.966, "natural_abundance_percent": 8.59, "tests_on_radicals": {"with s-like spin": {"all_electron_a_in_HSE06_MHz": -4108, "VASP's_error_percent": {"HSE06": -2, "r²SCAN": -3, "PBEsol": 4}}, "with pure p spin": {"all_electron_a_in_HSE06_MHz": -1134, "VASP's_error_percent": {"HSE06": -9, "r²SCAN": -22, "PBEsol": 8}}, "VASP's_error_in_b_in_HSE06_percent": 0}}, "⁶⁹Ga": {"I": "3/2", "γ/2π_MHz/T": 10.248, "Q_barn": 0.171, "natural_abundance_percent": 60.108, "tests_on_radicals": {"with s-like spin": {"all_electron_a_in_HSE06_MHz": 1783, "VASP's_error_percent": {"HSE06": -1, "r²SCAN": -3, "PBEsol": 0}}, "with pure p spin": {"all_electron_a_in_HSE06_MHz": -310, "VASP's_error_percent": {"HSE06": 22, "r²SCAN": 31, "PBEsol": 5}}, "VASP's_error_in_b_in_HSE06_percent": -2}}, "¹⁴N": {"I": "1", "γ/2π_MHz/T": 3.078, "Q_barn": 0.02044, "natural_abundance_percent": 99.632, "tests_on_radicals": {"with s-like spin": {"all_electron_a_in_HSE06_MHz": 127, "VASP's_error_percent": {"HSE06": 2, "r²SCAN": 13, "PBEsol": 5}}, "with pure p spin": {"all_electron_a_in_HSE06_MHz": 26.2, "VASP's_error_percent": {"HSE06": 6, "r²SCAN": 67, "PBEsol": 22}}, "VASP's_error_in_b_in_HSE06_percent": 3}}}, "about_the_shells": "No symmetry was imposed on the runs. The approximate point group has those of the crystal's operations that keep the nearby atoms within 0.07 Å (0.2 Å in a flexible network, if its bonds match), and the main spins and their couplings within 15%, in HSE06 or on a mesh if one was run. Spins and tensors are averaged over it, since the supercell and its k-point often have less symmetry than the defect. Where they split like nuclei by more than that, the group found is too low. A shell is the nuclei of one element that lie about as far from the defect's middle and whose principal values match within about 5% of the largest, by symmetry or by chance. Its values are their mean, and its place, neighbours and axis are those of one of them. Only the defect's own atoms, those with the most spin and the most strongly coupled are given, and none that lies nearly as close to the defect's image in the next cell. The values are for one frozen structure, whose spin can be gathered on fewer atoms than ESR finds. A real centre that hops or tunnels between like distortions shows their average, and one on another of the host's sites may differ.", "approximate_point_group": "Cs", "shells": [{"nucleus": "⁵⁷Fe", "count": 1, "role": "the defect's own and the one with the most spin in HSE06", "place_Å": "0.82 -0.47 -1.32", "neighbours": "4 N at 2.00 to 2.10 Å", "spin_on_each_atom": {"HSE06": 3.639, "DD-PBE0": 3.596, "r²SCAN": 3.546, "PBEsol": 3.422, "PBEsol on the mesh": 3.428}, "spin_in_its_sphere_in_HSE06": {"s": 0.024, "p": 0.063, "d": 3.447}, "isotropic_a_MHz": {"HSE06": -13.5, "DD-PBE0": -12.9, "r²SCAN": -9.42, "PBEsol": -10.4, "PBEsol on the mesh": -10.5}, "core's_part_of_a_in_HSE06_MHz": -29.5, "axial_b_MHz": {"HSE06": 5.04, "DD-PBE0": 4.96, "r²SCAN": 4.75, "PBEsol": 4.55, "PBEsol on the mesh": 4.52}, "principal_values_in_HSE06_MHz": [-22.7, -14.3, -3.38]}, {"nucleus": "¹¹⁹Sn", "count": 1, "role": "the defect's own", "place_Å": "-0.82 0.47 1.32", "from_the_nearest_atom_with_the_most_spin_Å": 3.25, "neighbours": "4 N at 2.00 to 2.07 Å", "spin_on_each_atom": {"HSE06": 0.001, "DD-PBE0": 0.001, "r²SCAN": -0.001, "PBEsol": -0.002, "PBEsol on the mesh": -0.003}, "spin_in_its_sphere_in_HSE06": {"s": -0.001, "p": 0.001, "d": 0.001, "f": 0.001}, "isotropic_a_MHz": {"HSE06": 9.06, "DD-PBE0": 10.7, "r²SCAN": 42.2, "PBEsol": 65.0, "PBEsol on the mesh": 70.0}, "axial_b_MHz": {"HSE06": -0.83, "DD-PBE0": -0.83, "r²SCAN": -0.97, "PBEsol": -1.0, "PBEsol on the mesh": -1.01}, "principal_values_in_HSE06_MHz": [10.0, 9.76, 7.4], "axis_of_b_in_HSE06": "-0.54 0.31 0.78"}, {"nucleus": "⁶⁹Ga", "count": 2, "place_Å": "3.94 -0.42 -1.24", "from_the_nearest_atom_with_the_most_spin_Å": 3.13, "neighbours": "4 N at 1.91 to 1.96 Å", "spin_on_each_atom": {"HSE06": 0.008, "DD-PBE0": 0.009, "r²SCAN": 0.01, "PBEsol": 0.013, "PBEsol on the mesh": 0.013}, "spin_in_its_sphere_in_HSE06": {"s": 0.002, "p": 0.003, "d": 0.003}, "isotropic_a_MHz": {"HSE06": 10.3, "DD-PBE0": 11.3, "r²SCAN": 12.2, "PBEsol": 14.4, "PBEsol on the mesh": 14.0}, "axial_b_MHz": {"HSE06": 0.7, "DD-PBE0": 0.73, "r²SCAN": 0.75, "PBEsol": 0.87, "PBEsol on the mesh": 0.87}, "principal_values_in_HSE06_MHz": [11.8, 10.1, 9.14], "axis_of_b_in_HSE06": "0.90 -0.37 0.25", "quadrupole_coupling_eQVzz/h_MHz": {"HSE06": -10.3, "DD-PBE0": -10.0, "r²SCAN": -9.48, "PBEsol": -8.84, "PBEsol on the mesh": -8.83}, "η_in_HSE06": 0.45}, {"nucleus": "⁶⁹Ga", "count": 2, "place_Å": "2.36 0.49 -3.82", "from_the_nearest_atom_with_the_most_spin_Å": 3.08, "neighbours": "4 N at 1.92 to 1.96 Å", "spin_on_each_atom": {"HSE06": 0.006, "DD-PBE0": 0.006, "r²SCAN": 0.006, "PBEsol": 0.009, "PBEsol on the mesh": 0.009}, "spin_in_its_sphere_in_HSE06": {"s": 0.002, "p": 0.002, "d": 0.002}, "isotropic_a_MHz": {"HSE06": 7.23, "DD-PBE0": 7.82, "r²SCAN": 7.96, "PBEsol": 9.02, "PBEsol on the mesh": 9.62}, "axial_b_MHz": {"HSE06": 0.69, "DD-PBE0": 0.71, "r²SCAN": 0.72, "PBEsol": 0.85, "PBEsol on the mesh": 0.85}, "principal_values_in_HSE06_MHz": [8.62, 6.95, 6.13], "axis_of_b_in_HSE06": "-0.19 -0.13 0.97", "quadrupole_coupling_eQVzz/h_MHz": {"HSE06": -7.54, "DD-PBE0": -7.38, "r²SCAN": -6.82, "PBEsol": -6.5, "PBEsol on the mesh": -6.46}, "η_in_HSE06": 0.16}, {"nucleus": "⁶⁹Ga", "count": 2, "place_Å": "-0.85 2.34 -1.29", "from_the_nearest_atom_with_the_most_spin_Å": 3.27, "neighbours": "4 N at 1.91 to 1.98 Å", "spin_on_each_atom": {"HSE06": 0.006, "DD-PBE0": 0.006, "r²SCAN": 0.006, "PBEsol": 0.008, "PBEsol on the mesh": 0.008}, "spin_in_its_sphere_in_HSE06": {"s": 0.002, "p": 0.002, "d": 0.002}, "isotropic_a_MHz": {"HSE06": 7.32, "DD-PBE0": 7.99, "r²SCAN": 7.46, "PBEsol": 8.07, "PBEsol on the mesh": 7.77}, "axial_b_MHz": {"HSE06": 0.62, "DD-PBE0": 0.63, "r²SCAN": 0.66, "PBEsol": 0.75, "PBEsol on the mesh": 0.75}, "principal_values_in_HSE06_MHz": [8.56, 7.13, 6.28], "axis_of_b_in_HSE06": "-0.28 0.92 0.26", "quadrupole_coupling_eQVzz/h_MHz": {"HSE06": 18.2, "DD-PBE0": 18.0, "r²SCAN": 17.5, "PBEsol": 16.8, "PBEsol on the mesh": 16.8}, "η_in_HSE06": 0.59}, {"nucleus": "⁶⁹Ga", "count": 2, "place_Å": "2.36 2.33 -1.24", "from_the_nearest_atom_with_the_most_spin_Å": 3.2, "neighbours": "4 N at 1.90 to 1.97 Å", "spin_on_each_atom": {"HSE06": 0.007, "DD-PBE0": 0.007, "r²SCAN": 0.008, "PBEsol": 0.011, "PBEsol on the mesh": 0.011}, "spin_in_its_sphere_in_HSE06": {"s": 0.001, "p": 0.002, "d": 0.003}, "isotropic_a_MHz": {"HSE06": 6.19, "DD-PBE0": 6.79, "r²SCAN": 7.58, "PBEsol": 10.1, "PBEsol on the mesh": 9.64}, "axial_b_MHz": {"HSE06": 0.56, "DD-PBE0": 0.57, "r²SCAN": 0.58, "PBEsol": 0.62, "PBEsol on the mesh": 0.62}, "principal_values_in_HSE06_MHz": [7.31, 6.02, 5.24], "axis_of_b_in_HSE06": "0.27 0.94 0.21", "quadrupole_coupling_eQVzz/h_MHz": {"HSE06": -12.1, "DD-PBE0": -11.9, "r²SCAN": -11.3, "PBEsol": -10.8, "PBEsol on the mesh": -10.8}, "η_in_HSE06": 0.45}, {"nucleus": "⁶⁹Ga", "count": 2, "place_Å": "2.40 0.48 1.37", "from_the_nearest_atom_with_the_most_spin_Å": 3.26, "neighbours": "4 N at 1.92 to 1.96 Å", "spin_on_each_atom": {"HSE06": 0.004, "DD-PBE0": 0.004, "r²SCAN": 0.004, "PBEsol": 0.006, "PBEsol on the mesh": 0.006}, "spin_in_its_sphere_in_HSE06": {"s": 0.001, "p": 0.002, "d": 0.001}, "isotropic_a_MHz": {"HSE06": 4.45, "DD-PBE0": 4.94, "r²SCAN": 5.59, "PBEsol": 7.5, "PBEsol on the mesh": 7.54}, "axial_b_MHz": {"HSE06": 0.61, "DD-PBE0": 0.62, "r²SCAN": 0.64, "PBEsol": 0.74, "PBEsol on the mesh": 0.74}, "principal_values_in_HSE06_MHz": [5.67, 4.23, 3.46], "axis_of_b_in_HSE06": "0.74 0.36 0.57", "quadrupole_coupling_eQVzz/h_MHz": {"HSE06": 6.32, "DD-PBE0": 6.26, "r²SCAN": 6.19, "PBEsol": 5.89, "PBEsol on the mesh": 5.9}, "η_in_HSE06": 0.54}, {"nucleus": "¹⁴N", "count": 1, "place_Å": "0.85 -0.49 0.77", "from_the_nearest_atom_with_the_most_spin_Å": 2.1, "neighbours": "2 Ga at 1.92 Å, 1 Sn at 2.00 Å and 1 Fe at 2.10 Å", "spin_on_each_atom": {"HSE06": 0.048, "DD-PBE0": 0.053, "r²SCAN": 0.06, "PBEsol": 0.078, "PBEsol on the mesh": 0.078}, "spin_in_its_sphere_in_HSE06": {"s": 0.005, "p": 0.019}, "isotropic_a_MHz": {"HSE06": 4.22, "DD-PBE0": 4.41, "r²SCAN": 5.38, "PBEsol": 4.69, "PBEsol on the mesh": 4.63}, "core's_part_of_a_in_HSE06_MHz": -0.33, "axial_b_MHz": {"HSE06": 0.59, "DD-PBE0": 0.62, "r²SCAN": 0.66, "PBEsol": 0.7, "PBEsol on the mesh": 0.71}, "principal_values_in_HSE06_MHz": [5.41, 3.85, 3.41], "axis_of_b_in_HSE06": "0.02 -0.01 1.00", "quadrupole_coupling_eQVzz/h_MHz": {"HSE06": -1.66, "DD-PBE0": -1.63, "r²SCAN": -1.57, "PBEsol": -1.44, "PBEsol on the mesh": -1.43}, "η_in_HSE06": 0.76}], "agreement_between_methods": {"about": "Each is against HSE06. The overlap is 1 − Σ|s − s′|/Σ(|s| + |s′|) over all atoms, and is 1 where their spins are the same. The counts and the mean are over the shells above that have a principal value of 5 MHz or more in HSE06, and the mean is of the changes' sizes, in the principal value whose axis lies nearest to that of HSE06's largest.", "DD-PBE0": {"overlap_of_the_atoms'_spins": 0.99, "shells_with_the_same_sign_of_a": "8 of 8", "same_strongest_shell": true, "mean_change_in_the_largest_principal_value_percent": 8}, "r²SCAN": {"overlap_of_the_atoms'_spins": 0.97, "shells_with_the_same_sign_of_a": "8 of 8", "same_strongest_shell": false, "mean_change_in_the_largest_principal_value_percent": 56}, "PBEsol": {"overlap_of_the_atoms'_spins": 0.94, "shells_with_the_same_sign_of_a": "8 of 8", "same_strongest_shell": false, "mean_change_in_the_largest_principal_value_percent": 97}}, "host_crystal": {"space_group": "P6_3mc", "primitive_cell_Å": ["3.1839 0.0000 0.0000", "-1.5920 2.7574 0.0000", "0.0000 0.0000 5.1846"], "supercell_matrix": [[3, -1, 1], [-2, -3, 2], [1, -2, -2]], "nearest_image_Å": 12.6}, "run_times": ["a rough start in PBEsol or PBEsol+U, an HSE06 relaxation, and the couplings in HSE06 and then in the three other methods, and in PBEsol on a mesh, in VASP (156 atoms): 28,809 s on 32 vCPUs (AMD EPYC)."]}